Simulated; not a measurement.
{"formula": "PdIrO4", "space_group": "P2/m", "property": "band gap", "method": {"name": "HSE06, without phonons or spin–orbit coupling", "program": "dft", "known_error": "In our tests HSE06 left no gap in two magnets that are measured to have one of about 1 eV or more."}, "notes": ["The calculation keeps the crystal's symmetry, so it could miss a gap that needs orbitals or charges to order, or atoms to pair.", "Spin–orbit coupling, which is left out, can open a gap in a partly filled 4d or 5d shell.", "An atomic sphere holds only a third to three quarters of a 4d or 5d ion's spin.", "The remaining notes are on the crystal's structure and ground state.", "Without a U, r²SCAN can turn an insulating oxide or halide with moments into a metal.", "The magnetic orders were compared without spin–orbit coupling, which is strong on Ir, and can change which is lowest.", "r²SCAN can give a metal moments that are too large, or that the real one lacks, and can choose the wrong order."], "caution": "The crystal's structure or ground state is in some doubt; see the notes after the results.", "structure": {"cell": {"a": 4.431, "b": 3.162, "c": 4.568, "beta": 90.34}, "sites": [["Pd", "1a", 0, 0, 0], ["Ir", "1h", 0.5, 0.5, 0.5], ["O", "2m", 0.2841, 0, 0.6617], ["O", "2n", 0.2284, 0.5, 0.1719]], "relaxed_in": "r²SCAN", "starting_structure": "a calculated one, made by putting other elements into a structure from the Materials Project or the Crystallography Open Database and relaxing it with the learned potential PET-OMat"}, "values": {"band_gap_eV": 0.0, "sizes_of_the_largest_moments_within_atomic_spheres_μB": {"Ir": 0.52, "O": 0.14}}, "ground_state": {"method": "r²SCAN", "program": "dft", "energy_above_hull_meV_per_atom": 0, "band_gap_eV": 0.0, "band_gap_with_spin_orbit_eV": 0.0, "magnetic_order": "antiferromagnetic"}, "notes_on_the_results": {"notes": ["The valence and conduction bands overlap, by at least 0.06 eV.", "The remaining notes are on the crystal's structure and ground state.", "The crystal's relaxation began in space group Cmmm with 6 atoms in the primitive cell, and didn't keep that symmetry.", "Against the structure on which the magnetic orders were first compared, the lowest one's relaxation strains the crystal by up to 1.6% and shifts atoms by up to 0.18 Å.", "Spin–orbit coupling takes the ground state's density of states at the Fermi level from 0.18 to 0.28 per eV per atom."]}, "run_times": {"this_property": ["HSE06 single point with band energies, 2 runs (12 atoms, 150 k-points, bands at 15 k-points, spin-polarised): 5.2 to 9.0 min each on 16 vCPUs (AMD EPYC).", "PBEsol+U single point, 5 runs (12 atoms, 30 k-points, spin-polarised): 4 to 9 s each on 4 vCPUs, summing to 29 s.", "PBEsol+U search for the lowest filling of the orbitals (12 atoms, 30 k-points, spin-polarised, light settings): 39 s on 4 vCPUs (Intel Xeon 6975P-C).", "Together these used 3.9 vCPU-hours."]}}